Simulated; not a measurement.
{"material": "amorphous SiO₂/largely crystalline HfO₂ with an oxide layer of 50% Ga and 50% Po", "family": "dipole layers between amorphous silica and largely crystalline hafnia", "design": {"dopant": "Ga", "codopant": "Po", "share": 50}, "added_cations_1e14_per_cm2": {"Ga": 3.63, "Po": 3.63}, "method": "Learned potentials made this structure. NEP89 quenched the two films, and PET-MAD relaxed them, and then, with every mass set to 25 u, melted the middle of the stack at 5000 K, held it at 3200 K for 4.5 ps, cooled it to 1400 K in 9 ps and then to 100 K, and relaxed it. r²SCAN at 500 eV (PAW, Γ point, dipole correction) then relaxed it for up to 12 steps, towards 0.12 eV/Å. Atoms tagged 0 stayed where the potentials put them, and those tagged 2 moved as one body. The undoped stacks' and crystalline oxides' values were calculated beforehand in the DFT code, with the same PAW files. A threshold shift is the vacuum step of a blank, which is the same stack with a layer of HfO₂, less this stack's.", "check_against_measurements": "This method missed its check: for six elements, differences between mean shifts were 0.32 V off, where 0.25 was allowed and predicting no change gives 0.44. That supports a large change's direction, and not its size. The other quantities are unchecked. No measured shift was compared for Ga. No measured shift was compared for Po.", "limits": "There is no silicon channel, gate metal or fixed charge, and the layer was put at the interface by hand. The potentials have no explicit long-range electrostatics. PET-MAD's energies favour large dipoles more than r²SCAN's do, so it probably exaggerates differences between layers. The slab's free faces can set its gap. The melt's height is fixed by an assumed volume for each oxide, which the added thickness mostly repeats.", "note": "This is one small glass. Its step scatters from glass to glass by 0.6 to 1.2 V, depending on the layer, so only the mean of many is a prediction. A state's shares are as the DFT code divides it among the atoms, and another division would give other shares.", "zero_of_the_shifts": "The blank only adds HfO₂ to HfO₂, which should shift nothing, yet its vacuum step lies 0.26 ± 0.05 V from that of the stack with no layer, for an unknown cause. So the zero of these shifts is unsure by about that much, and those from the blank were mostly more negative than the measured ones.", "threshold_shift_of_all_cells_V": {"mean": -0.516, "standard_error": 0.066, "cells": 127, "mean_from_the_stack_with_no_layer": -0.252}, "r2SCAN": {"vacuum_step_hafnia_less_silica_eV": -1.207, "slab_gap_eV": 3.241, "highest_filled_state_shares": {"O": 0.94, "Si": 0.0, "Hf": 0.04, "Ga": 0.01, "Po": 0.01}, "lowest_empty_state_shares": {"O": 0.48, "Si": 0.03, "Hf": 0.01, "Ga": 0.01, "Po": 0.48}, "threshold_shift_V": -0.059, "largest_force_left_eV_per_angstrom": 0.115, "dopants": {"Ga": {"effective_coordination_number": 4.28, "oxygen_bond_angstrom": 1.875, "share_of_its_oxygens_on_Si": 0.25, "share_of_its_oxygens_on_Hf": 0.75}, "Po": {"effective_coordination_number": 3.77, "oxygen_bond_angstrom": 2.096, "share_of_its_oxygens_on_Si": 0.62, "share_of_its_oxygens_on_Hf": 0.25}}, "Si_O_Si_bridges": 40, "oxygens_on_one_Si": 16, "O_O_bonds": 0}, "structure_from_the_learned_potentials": {"cell_angstrom": [10.5, 10.5, 29.0], "elements": "O O Si O O O O O O Si Si O Si Si Si O O O Si O O O Si O O O Si Si O O Si O O O Si O Si O O Si O O O O O Si O Si O Si Si O O Si Si Si O O O O O Si O O O O Si Si O O O O Hf O O Hf Hf O O Hf O O O Hf O O O O O O O O O Hf O O O Hf Hf O O Hf O Hf O O Hf O Hf O Hf O O O Hf O Hf Hf O O O O O Hf Hf O Hf Hf Hf Hf O O O O O O Hf O O O O Hf O O Ga Po Ga O O O Po Po O O O O O O O O O Po O Ga O Ga", "tags": "0111101110000010111110111110000101101110001000100110001101101110110101012112212111112221121122221122211112222121211112222211211211111122112222221111111111111111111111", "positions_angstrom": [[4.499, 5.243, 7.996], [1.091, 6.294, 12.21], [8.16, 4.783, 13.583], [9.191, 4.691, 10.883], [1.643, 8.346, 10.745], [5.368, 9.921, 7.826], [7.194, 2.645, 17.613], [8.096, 9.989, 10.62], [0.234, 6.431, 9.682], [0.792, 3.009, 8.647], [7.914, 2.068, 6.372], [8.447, 5.785, 8.506], [2.76, 0.124, 5.632], [0.438, 2.083, 5.862], [9.186, 6.017, 9.92], [2.792, 8.955, 5.219], [4.921, 3.702, 13.075], [8.448, 7.278, 10.587], [1.478, 6.716, 10.668], [8.854, 6.217, 14.076], [0.083, 1.557, 14.714], [0.823, 3.657, 5.477], [2.766, 9.489, 10.946], [6.043, 1.021, 9.822], [6.516, 8.321, 11.919], [9.297, 3.67, 13.34], [1.528, 1.936, 11.361], [3.788, 9.513, 8.02], [1.086, 4.467, 7.928], [6.609, 2.054, 5.367], [2.963, 7.455, 6.049], [3.489, 9.776, 9.561], [4.731, 3.863, 5.742], [7.945, 2.27, 10.954], [4.322, 5.74, 9.568], [4.02, 1.155, 5.214], [5.492, 4.873, 12.119], [9.097, 8.728, 12.692], [3.931, 8.846, 11.912], [8.201, 5.135, 7.049], [9.337, 1.757, 5.619], [6.716, 5.608, 6.48], [2.101, 0.396, 11.441], [8.079, 3.522, 7.076], [2.84, 0.066, 7.251], [6.01, 0.874, 8.242], [4.988, 7.188, 10.021], [5.057, 2.26, 5.9], [9.622, 5.495, 6.278], [9.323, 3.062, 10.762], [7.217, 0.825, 10.929], [3.342, 8.028, 7.526], [1.396, 0.926, 5.172], [5.08, 5.308, 6.467], [0.437, 0.174, 15.595], [0.686, 6.854, 16.686], [7.493, 1.018, 7.563], [1.826, 2.602, 9.869], [7.096, 4.969, 12.368], [1.676, 6.366, 6.066], [5.08, 4.65, 10.543], [5.077, 7.708, 11.592], [9.794, 2.963, 9.22], [4.261, 6.503, 5.669], [2.124, 2.689, 12.699], [2.761, 5.92, 10.05], [0.707, 5.04, 6.416], [8.06, 8.574, 11.469], [0.707, 1.94, 7.444], [10.432, 2.144, 11.55], [5.08, 1.998, 7.513], [6.497, 0.568, 12.332], [8.951, 4.664, 22.289], [5.423, 10.172, 20.056], [8.824, 10.206, 20.173], [3.699, 2.078, 23.395], [7.199, 2.078, 23.397], [7.299, 4.444, 14.925], [5.448, 6.027, 23.77], [8.942, 9.168, 17.948], [2.006, 10.232, 20.28], [7.256, 10.343, 18.078], [0.091, 2.809, 18.25], [3.196, 9.626, 16.038], [0.195, 8.801, 22.013], [8.952, 3.222, 23.819], [3.699, 8.8, 22.01], [8.784, 2.228, 19.824], [5.024, 3.541, 16.338], [3.703, 6.078, 21.811], [6.582, 6.995, 15.676], [1.936, 2.178, 19.851], [7.193, 8.799, 22.012], [8.944, 9.913, 22.296], [7.197, 6.08, 21.811], [8.944, 0.778, 23.769], [3.611, 2.268, 18.057], [0.342, 6.346, 19.79], [5.447, 9.917, 22.299], [7.203, 3.55, 22.003], [1.948, 3.22, 23.813], [0.108, 1.165, 19.726], [5.478, 2.174, 19.772], [5.387, 3.704, 18.484], [9.077, 5.032, 20.026], [0.199, 6.081, 21.81], [5.452, 4.666, 22.288], [5.448, 0.782, 23.776], [0.196, 7.324, 23.399], [6.402, 1.627, 14.652], [3.697, 7.324, 23.399], [5.509, 7.467, 19.904], [8.943, 8.468, 23.824], [5.274, 4.869, 20.209], [8.775, 3.789, 18.342], [2.056, 7.486, 19.757], [7.36, 6.569, 19.648], [0.197, 2.077, 23.393], [1.947, 6.025, 23.766], [3.701, 3.549, 22.001], [1.947, 0.778, 23.766], [0.195, 0.83, 21.81], [6.997, 5.074, 18.374], [7.205, 0.993, 19.706], [7.194, 7.324, 23.4], [1.692, 0.493, 16.581], [1.938, 3.653, 18.391], [1.947, 9.912, 22.294], [5.576, 8.998, 18.236], [3.852, 6.319, 19.643], [2.042, 3.452, 16.172], [9.561, 10.196, 16.292], [3.456, 9.859, 18.26], [3.66, 7.949, 14.946], [3.705, 0.83, 21.812], [1.947, 8.467, 23.822], [3.645, 0.935, 19.681], [1.876, 4.868, 20.136], [7.194, 0.83, 21.813], [0.199, 3.55, 21.999], [5.444, 8.471, 23.828], [1.951, 4.664, 22.288], [8.948, 6.027, 23.768], [5.45, 3.224, 23.814], [1.822, 9.06, 18.769], [0.138, 7.609, 13.654], [3.532, 2.385, 16.186], [4.404, 7.266, 17.694], [7.283, 7.857, 18.093], [1.012, 6.241, 15.226], [4.965, 1.58, 13.286], [4.648, 6.43, 15.808], [0.853, 5.719, 17.887], [3.684, 0.991, 15.02], [4.857, 6.351, 12.51], [1.664, 8.126, 17.07], [9.141, 4.781, 16.714], [5.117, 9.632, 16.451], [3.674, 4.854, 18.23], [9.616, 7.455, 16.628], [0.217, 9.997, 18.598], [0.764, 3.384, 14.266], [1.142, 9.518, 14.623], [6.702, 2.959, 15.805], [9.312, 7.566, 19.448], [8.227, 6.172, 15.95]]}, "structure_after_r2SCAN": {"cell_angstrom": [10.5, 10.5, 29.0], "elements": "O O Si O O O O O O Si Si O Si Si Si O O O Si O O O Si O O O Si Si O O Si O O O Si O Si O O Si O O O O O Si O Si O Si Si O O Si Si Si O O O O O Si O O O O Si Si O O O O Hf O O Hf Hf O O Hf O O O Hf O O O O O O O O O Hf O O O Hf Hf O O Hf O Hf O O Hf O Hf O Hf O O O Hf O Hf Hf O O O O O Hf Hf O Hf Hf Hf Hf O O O O O O Hf O O O O Hf O O Ga Po Ga O O O Po Po O O O O O O O O O Po O Ga O Ga", "tags": "0111101110000010111110111110000101101110001000100110001101101110110101012112212111112221121122221122211112222121211112222211211211111122112222221111111111111111111111", "positions_angstrom": [[4.499, 5.243, 7.996], [1.058, 6.287, 12.175], [7.935, 4.899, 13.588], [9.139, 4.726, 10.885], [1.57, 8.368, 10.737], [5.368, 9.921, 7.826], [6.798, 2.876, 17.62], [7.973, 10.019, 10.648], [0.178, 6.468, 9.664], [0.792, 3.009, 8.647], [7.914, 2.068, 6.372], [8.447, 5.785, 8.506], [2.76, 0.124, 5.632], [0.438, 2.083, 5.862], [9.14, 6.058, 9.927], [2.792, 8.955, 5.219], [4.778, 3.698, 13.027], [8.407, 7.314, 10.618], [1.425, 6.73, 10.654], [8.607, 6.352, 14.034], [-0.187, 1.595, 14.538], [0.823, 3.657, 5.477], [2.698, 9.504, 10.925], [5.992, 1.059, 9.818], [6.422, 8.32, 11.937], [9.072, 3.777, 13.438], [1.496, 1.97, 11.372], [3.788, 9.513, 8.02], [1.086, 4.467, 7.928], [6.609, 2.054, 5.367], [2.963, 7.455, 6.049], [3.453, 9.777, 9.555], [4.731, 3.863, 5.742], [7.918, 2.287, 10.941], [4.259, 5.764, 9.542], [4.02, 1.155, 5.214], [5.347, 4.888, 12.097], [8.963, 8.813, 12.724], [3.852, 8.866, 11.902], [8.201, 5.135, 7.049], [9.337, 1.757, 5.619], [6.716, 5.608, 6.48], [2.023, 0.408, 11.423], [8.079, 3.522, 7.076], [2.84, 0.066, 7.251], [6.01, 0.874, 8.242], [4.94, 7.198, 10.018], [5.057, 2.26, 5.9], [9.622, 5.495, 6.278], [9.271, 3.106, 10.737], [7.127, 0.875, 10.964], [3.342, 8.028, 7.526], [1.396, 0.926, 5.172], [5.08, 5.308, 6.467], [0.057, 0.248, 15.49], [0.302, 7.06, 16.674], [7.493, 1.018, 7.563], [1.806, 2.603, 9.875], [6.952, 5.01, 12.293], [1.676, 6.366, 6.066], [4.95, 4.654, 10.529], [4.985, 7.715, 11.589], [9.791, 2.972, 9.218], [4.261, 6.503, 5.669], [2.094, 2.689, 12.707], [2.698, 5.97, 9.978], [0.707, 5.04, 6.416], [7.956, 8.608, 11.491], [0.707, 1.94, 7.444], [10.403, 2.285, 11.603], [5.08, 1.998, 7.513], [6.379, 0.704, 12.36], [8.537, 4.933, 22.251], [5.028, 10.434, 20.021], [8.426, 10.468, 20.131], [3.286, 2.346, 23.356], [6.786, 2.347, 23.358], [6.942, 4.627, 14.854], [5.035, 6.296, 23.731], [8.543, 9.395, 17.903], [1.59, 10.491, 20.226], [6.871, 10.578, 18.051], [-0.307, 3.03, 18.202], [2.87, 9.807, 16.005], [-0.218, 9.07, 21.975], [8.538, 3.491, 23.78], [3.285, 9.069, 21.972], [8.387, 2.489, 19.802], [4.659, 3.76, 16.278], [3.29, 6.347, 21.772], [6.25, 7.222, 15.598], [1.546, 2.432, 19.804], [6.78, 9.068, 21.973], [8.53, 10.182, 22.258], [6.784, 6.349, 21.772], [8.531, 1.047, 23.73], [3.217, 2.488, 18.004], [-0.057, 6.599, 19.761], [5.033, 10.185, 22.261], [6.79, 3.819, 21.964], [1.535, 3.488, 23.774], [-0.295, 1.415, 19.694], [5.068, 2.431, 19.738], [4.987, 3.946, 18.448], [8.664, 5.292, 19.986], [-0.214, 6.35, 21.771], [5.038, 4.935, 22.249], [5.034, 1.05, 23.737], [-0.218, 7.592, 23.361], [6.162, 1.756, 14.73], [3.284, 7.593, 23.361], [5.093, 7.719, 19.864], [8.53, 8.737, 23.785], [4.872, 5.133, 20.156], [8.383, 4.032, 18.317], [1.647, 7.738, 19.713], [6.95, 6.796, 19.616], [-0.216, 2.346, 23.354], [1.534, 6.293, 23.727], [3.288, 3.817, 21.962], [1.534, 1.047, 23.728], [-0.218, 1.098, 21.771], [6.589, 5.31, 18.338], [6.81, 1.252, 19.672], [6.78, 7.593, 23.362], [1.306, 0.593, 16.47], [1.534, 3.886, 18.347], [1.534, 10.18, 22.256], [5.21, 9.234, 18.226], [3.442, 6.562, 19.599], [1.658, 3.589, 16.081], [9.174, 10.335, 16.203], [3.08, 10.08, 18.224], [3.328, 8.148, 14.874], [3.292, 1.098, 21.773], [1.534, 8.736, 23.783], [3.25, 1.178, 19.647], [1.474, 5.116, 20.096], [6.781, 1.099, 21.774], [-0.214, 3.818, 21.96], [5.031, 8.74, 23.79], [1.538, 4.932, 22.249], [8.534, 6.295, 23.729], [5.036, 3.493, 23.776], [1.421, 9.316, 18.718], [0.021, 7.682, 13.571], [3.196, 2.575, 16.139], [4.046, 7.481, 17.617], [6.89, 8.075, 18.062], [0.688, 6.441, 15.234], [4.808, 1.625, 13.317], [4.338, 6.673, 15.754], [0.444, 5.917, 17.866], [3.379, 1.163, 15.001], [4.71, 6.366, 12.505], [1.286, 8.32, 17.058], [8.728, 4.987, 16.67], [4.778, 9.829, 16.419], [3.267, 5.089, 18.178], [9.241, 7.65, 16.611], [-0.191, 10.244, 18.543], [0.552, 3.39, 14.148], [0.736, 9.534, 14.558], [6.36, 3.18, 15.799], [8.92, 7.817, 19.422], [7.894, 6.402, 15.868]]}, "run_times": ["melt and quench of 2 cells with the learned potential PET-MAD, 64 runs (166 atoms): 2,006 to 6,921 s each on 4 vCPUs (AMD EPYC, Intel Xeon).", "r²SCAN relaxation, 128 runs (166 atoms): 451 to 1,874 s each on 16 vCPUs (AMD EPYC, Intel Xeon).", "HSE06 single point, 4 runs (166 atoms): 658 to 1,834 s each on 16 vCPUs (AMD EPYC, Intel Xeon)."]}